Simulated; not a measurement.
{"formula": "Sr3Pt8In", "space_group": "R3m", "property": "optical response and colour of a metal", "method": {"name": "r²SCAN", "program": "dft", "known_error": "In our tests on 21 metals, its reflectance near 633 nm missed the measured one by 4 percentage points in the median, but by 19 to 28 in copper, TiN and AuAl₂, and in an earlier test by 38 in VN."}, "notes": ["The spectrum is that of independent particles, without local fields or spin–orbit coupling. The free electrons' damping isn't calculated, but taken as 0.1 eV. The transitions between bands are smeared by 0.1 eV, and their lifetimes, which would smooth peaks and dips, are left out.", "A reflectance is a flat surface's at normal incidence, and the colour is that of its mirror reflection in daylight. They and ε are means over polarisations. The film is free-standing and has that mean ε, and the sunlight is AM1.5G. The sphere is far smaller than the wavelength, and a value for a range is a mean over photon energy.", "The lowest plasmon is taken as the first energy at which ε₁ rises through zero with an ε₂ under 2, or under 5 if that zero is sharp."], "values": {"unscreened_plasma_energy_of_free_electrons_eV": 3.52, "least_unscreened_plasma_energy_over_polarisations_eV": 3.28, "polarisation_of_plasmon_and_onset": "none, as they are those of the mean ε", "lowest_plasmon_eV": null, "interband_onset_eV": null, "reflectance_percent": {"450 nm": 53, "550 nm": 55, "633 nm": 58, "650 nm": 58}, "permittivity_at_633_nm": {"ε1": -2.3, "ε2": 23}, "interband_ε2": {"0.5 eV": 58, "0.75 eV": 38, "1 eV": 27, "1.25 eV": 36, "1.5 eV": 27, "2 eV": 22, "3 eV": 14, "5 eV": 6.1}, "plasmonic_quality_−ε1/ε2_at_633_nm": 0.1, "colour_CIELAB": {"L*": 79, "a*": 1, "b*": 3, "C*": 3}, "sunlight_absorbed_by_an_opaque_piece_percent": 42, "daylight_through_a_10_nm_film_percent": 23, "width_of_hyperbolic_range_eV": 0.0, "absorption_of_a_small_sphere_in_water_um2_per_um3": {"400 to 700 nm": 16, "700 to 1350 nm": 4.7}, "mean_interband_ε2_from_800_to_2500_nm": 35}, "structure": {"cell": {"a": 5.486, "c": 26.803}, "sites": [["Sr", "3a", 0, 0, 0], ["Sr", "3a", 0, 0, 0.1272], ["Sr", "3a", 0, 0, 0.5049], ["Pt", "3a", 0, 0, 0.314], ["Pt", "3a", 0, 0, 0.8145], ["Pt", "9b", 0.1661, 0.8339, 0.899], ["Pt", "9b", 0.1682, 0.8318, 0.3966], ["In", "3a", 0, 0, 0.6284]], "relaxed_in": "r²SCAN", "starting_structure": "a calculated one from the Alexandria database"}, "ground_state": {"method": "r²SCAN", "program": "dft", "energy_above_hull_meV_per_atom": 13, "magnetic_order": "none"}, "notes_on_the_results": {"notes": ["The free electrons' plasma energy is 3.52 eV (3.6 across c and 3.3 along c). The mean ε₁ first rises through zero at 0.92 eV, but with an ε₂ of 30 that is too damped to count as a plasmon. The mean ε has no plasmon up to 24 eV.", "The mean ε₂ of the transitions between bands is already over 1 at 0.3 eV, the lowest energy that is looked at, so no onset is given.", "At 633 nm, depending on the polarisation, it reflects 56% across c and 60% along c, a contrast of 4 points.", "The absorption of a small sphere of it in water has no strong, clear peak between 0.5 and 5 eV, but rises to 69 μm² per μm³ by 5 eV. The sphere's plasmon needs ε₁ near −3.5 and a small ε₂.", "From 6.17 eV to 6.56 eV, ε₁ is negative for one polarisation and positive for another, and that is the widest of several such stretches. But to count as hyperbolic it has to be larger in size than ε₂ in both, and no such range is 0.05 eV wide. Within that stretch it comes nearest at 6.44 eV, where ε is −0.46 + 4.9i across c and 0.25 + 5.1i along c."]}, "run_times": {"this_property": ["r²SCAN single point with independent-particle optics (12 atoms, 256 k-points, 218 bands, k·p interpolation between the k-points): 2.8 min on 4 vCPUs (AMD EPYC)."]}}